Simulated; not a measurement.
{"formula": "BaAg2GeAs", "space_group": "I4mm", "property": "Bader charges", "method": {"name": "r²SCAN, with Bader's analysis of the density", "program": "our DFT code", "known_error": "In our tests on over 100 crystals, our DFT code's and VASP's mean charges of an element differed by 0.01 e in the median, and by about 0.3 e at most, in perchlorates, where our DFT code's match a calculation with all the electrons."}, "notes": ["A Bader charge is not an oxidation state: in a salt it's usually smaller, and in an alloy it also counts how the atoms share the space.", "Our own script averages the atoms' charges, and gives any maximum of the density on a bond between two like atoms of a non-metal or metalloid to those atoms.", "Electrons between the atoms, as in an electride, count as an atom's unless the density has a maximum there."], "values": {"mean_charges_e": {"Ba": 1.31, "Ag": -0.12, "Ge": -0.25, "As": -0.82}, "mean_basin_volumes_Å3": {"Ba": 25.8, "Ag": 21.5, "Ge": 21.4, "As": 26.1}}, "structure": {"cell": {"a": 4.603, "c": 10.97}, "sites": [["Ba", "2a", 0, 0, 0], ["Ag", "4b", 0, 0.5, 0.2497], ["Ge", "2a", 0, 0, 0.6289], ["As", "2a", 0, 0, 0.4012]], "relaxed_in": "r²SCAN", "starting_structure": "a calculated one from the Open Quantum Materials Database"}, "ground_state": {"method": "r²SCAN", "program": "our DFT code", "energy_above_hull_meV_per_atom": 62, "magnetic_order": "none"}, "run_times": {"this_property": ["Our DFT code, r²SCAN single point with Bader charges (5 atoms, 864 k-points): 28 s on 4 vCPUs (AMD EPYC)."]}}